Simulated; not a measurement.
{"formula": "CaNiAl", "space_group": "Pnma", "property": "optical response and colour of a metal", "method": {"name": "r²SCAN", "program": "dft", "known_error": "In our tests on 21 metals, its reflectance near 633 nm missed the measured one by 4 percentage points in the median, but by 19 to 28 in copper, TiN and AuAl₂, and in an earlier test by 38 in VN."}, "notes": ["The spectrum is that of independent particles, without local fields or spin–orbit coupling. The free electrons' damping isn't calculated, but taken as 0.1 eV. The transitions between bands are smeared by 0.1 eV, and their lifetimes, which would smooth peaks and dips, are left out.", "A reflectance is a flat surface's at normal incidence, and the colour is that of its mirror reflection in daylight. They and ε are means over polarisations. The film is free-standing and has that mean ε, and the sunlight is AM1.5G. The sphere is far smaller than the wavelength, and a value for a range is a mean over photon energy. The dip is the lowest clear local minimum from 390 to 750 nm, and its place is only rough.", "The lowest plasmon is taken as the first energy at which ε₁ rises through zero with an ε₂ under 2, or under 5 if that zero is sharp. The strongest peak of energy loss can lie far higher. Over 8 eV ε₁ often grazes zero, so the plasmon can be many eV wide, and another zero could have counted. Its energy hasn't been tested against measurement."], "caution": "The crystal's structure or ground state is in some doubt; see the notes after the results.", "structure": {"cell": {"a": 6.966, "b": 4.102, "c": 7.8}, "sites": [["Ca", "4c", 0.0295, 0.25, 0.173], ["Ni", "4c", 0.2893, 0.25, 0.8748], ["Al", "4c", 0.1343, 0.25, 0.5565]], "relaxed_in": "r²SCAN", "starting_structure": "a calculated one from the Alexandria database"}, "values": {"unscreened_plasma_energy_of_free_electrons_eV": 3.81, "least_unscreened_plasma_energy_over_polarisations_eV": 2.49, "polarisation_of_plasmon_and_onset": "along b", "lowest_plasmon_eV": 13.02, "interband_onset_eV": null, "reflectance_percent": {"450 nm": 61, "550 nm": 60, "633 nm": 58, "650 nm": 59}, "permittivity_at_633_nm": {"ε1": -5.0, "ε2": 16}, "dip_in_reflectance": {"wavelength_nm": 620, "reflectance_percent": 58}, "interband_ε2": {"0.5 eV": 72, "0.75 eV": 48, "1 eV": 34, "1.25 eV": 27, "1.5 eV": 22, "2 eV": 16, "3 eV": 8.1, "5 eV": 3.4}, "plasmonic_quality_−ε1/ε2_at_633_nm": 0.31, "colour_CIELAB": {"L*": 82, "a*": -2, "b*": -1, "C*": 2}, "sunlight_absorbed_by_an_opaque_piece_percent": 36, "daylight_through_a_10_nm_film_percent": 25, "width_of_hyperbolic_range_eV": 0.0, "absorption_of_a_small_sphere_in_water_um2_per_um3": {"400 to 700 nm": 21, "700 to 1350 nm": 5.5}, "mean_interband_ε2_from_800_to_2500_nm": 38}, "ground_state": {"method": "r²SCAN", "program": "dft", "energy_above_hull_meV_per_atom": 109, "magnetic_order": "none"}, "notes_on_the_results": {"notes": ["The free electrons' plasma energy is 3.81 eV (3.7 along a, 4.9 along b and 2.5 along c). The plasmon is given for light polarised along b, where the crystal conducts best. That polarisation's ε₁ first rises through zero at 6.42 eV, but with an ε₂ of 3.2 that is too damped to count as a plasmon. With such a loss a zero counts only if its width is under a fifth of its energy, and this one's width is 4.35 eV. The lowest zero that is sharp, or has little loss, is the plasmon at 13.02 eV.", "For light polarised along b, the ε₂ of the transitions between bands is already over 1 at 0.3 eV, the lowest energy that is looked at, so no onset is given. A clear window, in which it stays under 1 just above the plasmon, is looked for only where the plasmon lies under 5 eV.", "At 633 nm, by axis, ε is −7.6 + 15i along a, −11 + 16i along b and 3.6 + 16i along c. Depending on the polarisation, it reflects 61% along a, 66% along b and 47% along c, a contrast of 19 points.", "Between 0.5 and 5 eV, a small sphere of it in water absorbs with its most prominent peak at 4.80 eV, where its cross-section for each volume is 126 μm² per μm³ and ε is −3.0 + 3.3i for the polarisation that absorbs most. The sphere's plasmon needs ε₁ near −3.5 and a small ε₂.", "From 1.87 eV to 2.20 eV, ε₁ is negative for one polarisation and positive for another, and that is the widest of several such stretches. But to count as hyperbolic it has to be larger in size than ε₂ in both, and no such range is 0.05 eV wide. Within that stretch it comes nearest at 2.04 eV, where ε is −6.5 + 15i along a, −10 + 14i along b and 5.5 + 20i along c.", "The remaining notes are on the crystal's structure and ground state.", "Another structure of this formula, one built by analogy with a form of CaPdAl, in space group Pbcm, lies 42 meV per atom below the crystal."]}, "run_times": {"this_property": ["r²SCAN single point with independent-particle optics (12 atoms, 280 k-points, 140-point k-mesh for the optics, 169 bands, k·p interpolation between the k-points): 3.0 min on 4 vCPUs (Intel Xeon)."]}}